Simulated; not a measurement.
{"formula": "CuB2C8N8", "space_group": "C2/m", "property": "refractive index and optical absorption", "method": {"name": "r²SCAN+rVV10 by independent particles, moved to HSE06's gap, without excitons, local fields, phonons or spin–orbit coupling", "program": "dft", "known_error": "We have no test on magnets, and in our tests on 54 other crystals with direct gaps over 1.2 eV, it missed the refractive index measured below the gap by 3% on average."}, "notes": ["The onsets share the error of HSE06's gap. In our tests on 44 magnetic insulators of 3d metals, HSE06 missed the measured gap, mostly an edge of absorption, by 0.7 eV on average, and was usually too wide.", "Coordinates of k are in the reciprocal axes of the conventional cell.", "The remaining notes are on the crystal's structure and ground state.", "Without a U, the gap in r²SCAN+rVV10 of a compound with moments on an open d shell can be several times too narrow.", "r²SCAN+rVV10 can choose the wrong magnetic order, or give one to a crystal that really has none."], "caution": "Some of these results are doubtful; see the notes after them.", "values": {"refractive_index_at_long_wavelengths": 1.58, "electronic_permittivity": 2.51, "refractive_index_at_589_nm": 1.6, "refractive_index_at_589_nm_by_polarisation": {"at 36° from a": 1.59, "along b": 1.6, "at 40° from c": 1.6}, "birefringence_at_long_wavelengths": 0.018, "birefringence_at_589_nm": 0.018, "abbe_number": 64, "onset_of_direct_absorption_at_1_per_μm_eV": 6.76, "onset_above_band_gap_eV": 1.97, "onset_of_direct_absorption_at_10_per_μm_eV": 8.91, "direct_absorption_at_589_nm_per_μm": 0, "efficiency_of_an_ideal_solar_cell_0.5_μm_thick_by_direct_absorption_percent": 0.0}, "structure": {"cell": {"a": 13.084, "b": 7.255, "c": 5.898, "beta": 93.91}, "sites": [["Cu", "2a", 0, 0, 0], ["B", "4i", 0.3321, 0, 0.6398], ["C", "4i", 0.2168, 0, 0.7047], ["C", "4i", 0.3364, 0, 0.3727], ["C", "8j", 0.1119, 0.3225, 0.2558], ["N", "4i", 0.1324, 0, 0.7486], ["N", "4i", 0.3382, 0, 0.1776], ["N", "8j", 0.0717, 0.1939, 0.1799]], "relaxed_in": "r²SCAN+rVV10", "starting_structure": "a calculated one from the Materials Project"}, "ground_state": {"method": "r²SCAN+rVV10", "program": "dft", "energy_above_hull_meV_per_atom": 633, "magnetic_order": "ferromagnetic", "kind_of_order_is_decided_in_this_method": false}, "notes_on_the_results": {"notes": ["Every transition is moved up by 3.18 eV, which makes the least direct gap 4.82 eV, as in HSE06. The band gap in HSE06 is 4.79 eV, and without phonons nothing is absorbed between the two.", "The transition across r²SCAN+rVV10's least direct gap, at a point near k = (0.01, 0.46, 0.43), is forbidden or nearly so: its Kane energy 2|p|²/m is under 0.01 eV. No transition at that point up to 3.0 eV higher has a mean Kane energy of 1 eV.", "Direct absorption that is under 1 per μm, but can still matter in a thick piece, begins at the least direct gap of 4.82 eV.", "Some polarisation reaches 1 per μm at 4.82 eV, but from 4.88 to 6.74 eV none does, and only at 7.73 eV do they all. The first polarisation lies perpendicular to the bc plane and the last at 35° from c, 56° apart. In between, the strongest absorption falls back to 0.00 per μm, at 5.10 eV.", "Up to 12 eV, the mean ε₂, smoothed by 0.1 eV, has peaks of 0.28 at 7.4 eV and 8.5 at 10.8 eV.", "The shift exceeds the gap that it corrects, so the strength of the absorption near the edge is uncertain. Where that absorption is strong, the index is uncertain too, even at long wavelengths. In a magnet one shift for all transitions is crude, and those within an ion's own shell, which colour many such crystals, are missing. Local fields would lower the index and the absorption most for light polarised perpendicular to its layers. In our tests on four layered semiconductors, that index less the one within the layers was 0.2 to 0.6 too high, so a large birefringence may be half the real one, and a small one many times too small or of the wrong sign.", "A weaker band lies below the main absorption, and the onset at 1 per μm may be either's.", "The remaining notes are on the crystal's structure and ground state.", "The magnetic order is undecided, since the lowest states are too close to rank with confidence."]}, "run_times": {"this_property": ["HSE06 single point with band energies (19 atoms, 30 k-points, bands at 6 k-points, spin-polarised): 34 s on 16 vCPUs (AMD EPYC).", "r²SCAN+rVV10 single point with independent-particle optics (19 atoms, 240 k-points, 120-point k-mesh for the optics, 108 bands, k·p interpolation between the k-points, spin-polarised): 44 s on 16 vCPUs (AMD EPYC).", "r²SCAN+rVV10 single point with independent-particle optics (19 atoms, 240 k-points, 1 k-point for the optics, 28 empty bands, spin-polarised): 9 s on one H100 GPU.", "Together these used 21 vCPU-minutes and 9 s of an H100."]}}